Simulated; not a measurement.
{"material": "amorphous Hf₀.₈Si₀.₂O₁.₇₁N₀.₁₉ on GaN", "family": "amorphous insulators on GaN and silicon carbide", "design": {"channel": "GaN", "host": "Hf", "guest": "Si", "share": 0.2, "nitrogen": 0.1}, "what": "one periodic stack of amorphous Hf₀.₈Si₀.₂O₁.₇₁N₀.₁₉ and GaN(0001), with two interfaces", "formula": "Ga120Hf30H18N128O73Si8", "method": "Quenched from the melt with the learned potential PET-MAD, and partly relaxed in r²SCAN with the channel's inner planes held. The barriers use this stack's line-up, HSE06 edges for the channel, and dielectric-dependent PBE0 edges for the vibrating glass. The channel is two mirrored halves, whose backs are capped with hydrogen and face each other across a gap.", "check_against_measurements": {"summary": "Barriers for holes were compared with 18 photoemission values from three groups, mostly of simple oxides on GaN. A change of insulator within one group's values was 0.63 eV off, against 1.03 eV for predicting no change, but among the metal oxides alone it was hardly better than predicting no change. Barriers for electrons failed the same check (1.6 eV off, no better than no change), and oxynitrides, the interface's own dipole and the other properties are unchecked.", "properties": {"barrier for holes": {"bar": "missed, with an error in a change of 0.63 eV, where 0.5 was allowed and predicting no change gives 1.03", "least_change_taken_as_resolved": "0.65 eV"}}, "failed": {"barrier for electrons": "an error in a change of 1.63 eV, against a bar of 0.50 and 1.60 for predicting no change"}}, "known_limit": "Against 12 measured cases on GaN and SiC, ten of this method's conduction edges were within about 0.8 eV, as often high as low. MgO's was about 3 eV too low, and that of an oxide of Al and Ti 1.5 eV too high. So a change in the barrier for electrons between insulators was no better than predicting none.", "caveats": ["By our own rule, a cell is partly crystallised if its cations' strongest Bragg peak is over half a perfect crystal's. Glassy ones have 0.15 to 0.4 of it, and some lie between.", "The hybrid's gaps of these glasses can miss those of real films by about 2 eV either way. Silica's is 9.9 eV against a measured 8.9 (Afanas'ev and Stesmans, 2000), and MgO's barriers on GaN are 2.3 eV for holes and 0.1 for electrons, against a measured 1.2 and 2.8 (Supardan and colleagues, 2019)."], "against_photoemission": "This very pair wasn't compared. In the check's HfO₂ on GaN, the barrier for holes is 0.31 eV above the median of 2 series of measurements (whose values span 1.3 eV). Nitrogen moves the valence edge, and this design may miss by another amount.", "quench_ps": 13.8, "partly_crystallised": false, "strongest_bragg_peak_of_the_cations": 0.324, "barriers_ev": {"electrons": 2.141, "holes": 0.509}, "r2scan_gap_at_one_k_point_ev": 1.938, "largest_force_left_ev_angstrom": 0.127, "structure_from_learned_potential": {"lattice_angstrom": [[9.567, 5.524, 0.0], [-9.567, 5.524, 0.0], [0.0, 0.0, 44.691]], "sites_fractional": [["Ga", 0.9929, 0.4937, 0.6317], ["Ga", 0.1666, 0.8267, 0.6257], ["Ga", 0.0028, 0.9951, 0.6273], ["Ga", 0.1658, 0.3315, 0.6271], ["Ga", 0.339, 0.6626, 0.6271], ["Ga", 0.3356, 0.1616, 0.6288], ["Ga", 0.4973, 0.4906, 0.628], ["Ga", 0.6725, 0.8308, 0.6289], ["Ga", 0.4999, 0.9918, 0.6248], ["Ga", 0.6645, 0.3286, 0.6239], ["Ga", 0.8339, 0.662, 0.6251], ["Ga", 0.831, 0.1643, 0.6272], ["N", 0.1652, 0.6565, 0.6154], ["N", 0.3349, 0.995, 0.6124], ["N", 0.1677, 0.1644, 0.6142], ["N", 0.3338, 0.4947, 0.6127], ["N", 0.5049, 0.8283, 0.6126], ["N", 0.4972, 0.3271, 0.6123], ["N", 0.6638, 0.6611, 0.6142], ["N", 0.8372, 0.9998, 0.6145], ["N", 0.6663, 0.161, 0.6118], ["N", 0.8336, 0.4935, 0.6123], ["N", 0.0003, 0.8302, 0.6119], ["N", 0.9968, 0.3308, 0.6143], ["Ga", 0.166, 0.6641, 0.5705], ["Ga", 0.3337, 0.0001, 0.5692], ["Ga", 0.1671, 0.1666, 0.5701], ["Ga", 0.3336, 0.4991, 0.5695], ["Ga", 0.5008, 0.8324, 0.5693], ["Ga", 0.4988, 0.3325, 0.5691], ["Ga", 0.6655, 0.6658, 0.57], ["Ga", 0.8339, 0.0, 0.57], ["Ga", 0.6669, 0.1659, 0.5686], ["Ga", 0.8345, 0.4993, 0.5691], ["Ga", 0.0003, 0.8335, 0.5689], ["Ga", 0.9994, 0.3337, 0.5703], ["N", 0.0, 0.5, 0.5554], ["N", 0.1667, 0.8333, 0.5554], ["N", 0.0, 0.0, 0.5554], ["N", 0.1667, 0.3333, 0.5554], ["N", 0.3333, 0.6667, 0.5554], ["N", 0.3333, 0.1667, 0.5554], ["N", 0.5, 0.5, 0.5554], ["N", 0.6667, 0.8333, 0.5554], ["N", 0.5, 0.0, 0.5554], ["N", 0.6667, 0.3333, 0.5554], ["N", 0.8333, 0.6667, 0.5554], ["N", 0.8333, 0.1667, 0.5554], ["Ga", 0.0, 0.5, 0.5116], ["Ga", 0.1667, 0.8333, 0.5116], ["Ga", 0.0, 0.0, 0.5116], ["Ga", 0.1667, 0.3333, 0.5116], ["Ga", 0.3333, 0.6667, 0.5116], ["Ga", 0.3333, 0.1667, 0.5116], ["Ga", 0.5, 0.5, 0.5116], ["Ga", 0.6667, 0.8333, 0.5116], ["Ga", 0.5, 0.0, 0.5116], ["Ga", 0.6667, 0.3333, 0.5116], ["Ga", 0.8333, 0.6667, 0.5116], ["Ga", 0.8333, 0.1667, 0.5116], ["N", 0.1667, 0.6667, 0.4973], ["N", 0.3333, 1.0, 0.4973], ["N", 0.1667, 0.1667, 0.4973], ["N", 0.3333, 0.5, 0.4973], ["N", 0.5, 0.8333, 0.4973], ["N", 0.5, 0.3333, 0.4973], ["N", 0.6667, 0.6667, 0.4973], ["N", 0.8333, 1.0, 0.4973], ["N", 0.6667, 0.1667, 0.4973], ["N", 0.8333, 0.5, 0.4973], ["N", 0.0, 0.8333, 0.4973], ["N", 1.0, 0.3333, 0.4973], ["Ga", 0.1667, 0.6667, 0.4535], ["Ga", 0.3333, 1.0, 0.4535], ["Ga", 0.1667, 0.1667, 0.4535], ["Ga", 0.3333, 0.5, 0.4535], ["Ga", 0.5, 0.8333, 0.4535], ["Ga", 0.5, 0.3333, 0.4535], ["Ga", 0.6667, 0.6667, 0.4535], ["Ga", 0.8333, 1.0, 0.4535], ["Ga", 0.6667, 0.1667, 0.4535], ["Ga", 0.8333, 0.5, 0.4535], ["Ga", 0.0, 0.8333, 0.4535], ["Ga", 1.0, 0.3333, 0.4535], ["N", 0.0, 0.5, 0.4391], ["N", 0.1667, 0.8333, 0.4391], ["N", 0.0, 0.0, 0.4391], ["N", 0.1667, 0.3333, 0.4391], ["N", 0.3333, 0.6667, 0.4391], ["N", 0.3333, 0.1667, 0.4391], ["N", 0.5, 0.5, 0.4391], ["N", 0.6667, 0.8333, 0.4391], ["N", 0.5, 0.0, 0.4391], ["N", 0.6667, 0.3333, 0.4391], ["N", 0.8333, 0.6667, 0.4391], ["N", 0.8333, 0.1667, 0.4391], ["Ga", 0.0, 0.5, 0.3954], ["Ga", 0.1667, 0.8333, 0.3954], ["Ga", 0.0, 0.0, 0.3954], ["Ga", 0.1667, 0.3333, 0.3954], ["Ga", 0.3333, 0.6667, 0.3954], ["Ga", 0.3333, 0.1667, 0.3954], ["Ga", 0.5, 0.5, 0.3954], ["Ga", 0.6667, 0.8333, 0.3954], ["Ga", 0.5, 0.0, 0.3954], ["Ga", 0.6667, 0.3333, 0.3954], ["Ga", 0.8333, 0.6667, 0.3954], ["Ga", 0.8333, 0.1667, 0.3954], ["N", 0.1667, 0.6667, 0.381], ["N", 0.3333, 1.0, 0.381], ["N", 0.1667, 0.1667, 0.381], ["N", 0.3333, 0.5, 0.381], ["N", 0.5, 0.8333, 0.381], ["N", 0.5, 0.3333, 0.381], ["N", 0.6667, 0.6667, 0.381], ["N", 0.8333, 1.0, 0.381], ["N", 0.6667, 0.1667, 0.381], ["N", 0.8333, 0.5, 0.381], ["N", 0.0, 0.8333, 0.381], ["N", 1.0, 0.3333, 0.381], ["H", 0.3333, 1.0, 0.3582], ["H", 0.1667, 0.1667, 0.3582], ["H", 0.3333, 0.5, 0.3582], ["H", 0.5, 0.8333, 0.3582], ["H", 0.6667, 0.6667, 0.3582], ["H", 0.6667, 0.1667, 0.3582], ["H", 0.8333, 0.5, 0.3582], ["H", 0.0, 0.8333, 0.3582], ["H", 1.0, 0.3333, 0.3582], ["Ga", 0.9896, 0.4945, 0.0003], ["Ga", 0.1622, 0.8291, 0.0014], ["Ga", 0.9998, 0.9999, 0.0002], ["Ga", 0.1665, 0.3362, 0.0005], ["Ga", 0.3325, 0.6644, 0.0019], ["Ga", 0.3297, 0.16, 0.0005], ["Ga", 0.4955, 0.4985, 0.0013], ["Ga", 0.6693, 0.8315, 0.9961], ["Ga", 0.5075, 0.0022, 0.0003], ["Ga", 0.6645, 0.3352, 0.9961], ["Ga", 0.8412, 0.6656, 0.0015], ["Ga", 0.8364, 0.1683, 0.9998], ["N", 0.1615, 0.6613, 0.0138], ["N", 0.3357, 0.9974, 0.0145], ["N", 0.1657, 0.1675, 0.0135], ["N", 0.3313, 0.4994, 0.0158], ["N", 0.5046, 0.8313, 0.0137], ["N", 0.496, 0.3299, 0.0136], ["N", 0.6687, 0.6657, 0.0119], ["N", 0.8308, 0.997, 0.0129], ["N", 0.6708, 0.172, 0.0129], ["N", 0.8262, 0.4928, 0.0159], ["N", 0.0025, 0.8387, 0.0157], ["N", 0.0002, 0.3326, 0.0153], ["Ga", 0.1653, 0.6653, 0.0581], ["Ga", 0.3342, 1.0, 0.0581], ["Ga", 0.1668, 0.1671, 0.0579], ["Ga", 0.3327, 0.4995, 0.059], ["Ga", 0.5017, 0.8335, 0.0577], ["Ga", 0.5005, 0.3328, 0.0576], ["Ga", 0.6672, 0.6674, 0.0573], ["Ga", 0.8326, 0.9994, 0.0574], ["Ga", 0.6679, 0.1689, 0.0572], ["Ga", 0.8319, 0.4982, 0.0585], ["Ga", 0.0006, 0.8344, 0.0588], ["Ga", 0.9999, 0.3333, 0.0583], ["N", 0.0, 0.5, 0.0724], ["N", 0.1667, 0.8333, 0.0724], ["N", 0.0, 0.0, 0.0724], ["N", 0.1667, 0.3333, 0.0724], ["N", 0.3333, 0.6667, 0.0724], ["N", 0.3333, 0.1667, 0.0724], ["N", 0.5, 0.5, 0.0724], ["N", 0.6667, 0.8333, 0.0724], ["N", 0.5, 0.0, 0.0724], ["N", 0.6667, 0.3333, 0.0724], ["N", 0.8333, 0.6667, 0.0724], ["N", 0.8333, 0.1667, 0.0724], ["Ga", 0.0, 0.5, 0.1162], ["Ga", 0.1667, 0.8333, 0.1162], ["Ga", 0.0, 0.0, 0.1162], ["Ga", 0.1667, 0.3333, 0.1162], ["Ga", 0.3333, 0.6667, 0.1162], ["Ga", 0.3333, 0.1667, 0.1162], ["Ga", 0.5, 0.5, 0.1162], ["Ga", 0.6667, 0.8333, 0.1162], ["Ga", 0.5, 0.0, 0.1162], ["Ga", 0.6667, 0.3333, 0.1162], ["Ga", 0.8333, 0.6667, 0.1162], ["Ga", 0.8333, 0.1667, 0.1162], ["N", 0.1667, 0.6667, 0.1306], ["N", 0.3333, 1.0, 0.1306], ["N", 0.1667, 0.1667, 0.1306], ["N", 0.3333, 0.5, 0.1306], ["N", 0.5, 0.8333, 0.1306], ["N", 0.5, 0.3333, 0.1306], ["N", 0.6667, 0.6667, 0.1306], ["N", 0.8333, 1.0, 0.1306], ["N", 0.6667, 0.1667, 0.1306], ["N", 0.8333, 0.5, 0.1306], ["N", 0.0, 0.8333, 0.1306], ["N", 1.0, 0.3333, 0.1306], ["Ga", 0.1667, 0.6667, 0.1743], ["Ga", 0.3333, 1.0, 0.1743], ["Ga", 0.1667, 0.1667, 0.1743], ["Ga", 0.3333, 0.5, 0.1743], ["Ga", 0.5, 0.8333, 0.1743], ["Ga", 0.5, 0.3333, 0.1743], ["Ga", 0.6667, 0.6667, 0.1743], ["Ga", 0.8333, 1.0, 0.1743], ["Ga", 0.6667, 0.1667, 0.1743], ["Ga", 0.8333, 0.5, 0.1743], ["Ga", 0.0, 0.8333, 0.1743], ["Ga", 1.0, 0.3333, 0.1743], ["N", 0.0, 0.5, 0.1887], ["N", 0.1667, 0.8333, 0.1887], ["N", 0.0, 0.0, 0.1887], ["N", 0.1667, 0.3333, 0.1887], ["N", 0.3333, 0.6667, 0.1887], ["N", 0.3333, 0.1667, 0.1887], ["N", 0.5, 0.5, 0.1887], ["N", 0.6667, 0.8333, 0.1887], ["N", 0.5, 0.0, 0.1887], ["N", 0.6667, 0.3333, 0.1887], ["N", 0.8333, 0.6667, 0.1887], ["N", 0.8333, 0.1667, 0.1887], ["Ga", 0.0, 0.5, 0.2325], ["Ga", 0.1667, 0.8333, 0.2325], ["Ga", 0.0, 0.0, 0.2325], ["Ga", 0.1667, 0.3333, 0.2325], ["Ga", 0.3333, 0.6667, 0.2325], ["Ga", 0.3333, 0.1667, 0.2325], ["Ga", 0.5, 0.5, 0.2325], ["Ga", 0.6667, 0.8333, 0.2325], ["Ga", 0.5, 0.0, 0.2325], ["Ga", 0.6667, 0.3333, 0.2325], ["Ga", 0.8333, 0.6667, 0.2325], ["Ga", 0.8333, 0.1667, 0.2325], ["N", 0.1667, 0.6667, 0.2468], ["N", 0.3333, 1.0, 0.2468], ["N", 0.1667, 0.1667, 0.2468], ["N", 0.3333, 0.5, 0.2468], ["N", 0.5, 0.8333, 0.2468], ["N", 0.5, 0.3333, 0.2468], ["N", 0.6667, 0.6667, 0.2468], ["N", 0.8333, 1.0, 0.2468], ["N", 0.6667, 0.1667, 0.2468], ["N", 0.8333, 0.5, 0.2468], ["N", 0.0, 0.8333, 0.2468], ["N", 1.0, 0.3333, 0.2468], ["H", 0.3333, 1.0, 0.2696], ["H", 0.1667, 0.1667, 0.2696], ["H", 0.3333, 0.5, 0.2696], ["H", 0.5, 0.8333, 0.2696], ["H", 0.6667, 0.6667, 0.2696], ["H", 0.6667, 0.1667, 0.2696], ["H", 0.8333, 0.5, 0.2696], ["H", 0.0, 0.8333, 0.2696], ["H", 1.0, 0.3333, 0.2696], ["O", 0.7276, 0.0485, 0.8634], ["O", 0.707, 0.841, 0.9529], ["O", 0.8232, 0.7412, 0.7148], ["Hf", 0.0694, 0.7111, 0.8252], ["Hf", 0.8287, 0.5263, 0.9363], ["Hf", 0.3067, 0.8447, 0.8709], ["O", 0.6601, 0.2814, 0.7689], ["O", 0.0212, 0.156, 0.713], ["Hf", 0.3356, 0.4936, 0.6933], ["O", 0.9544, 0.4676, 0.674], ["O", 0.3142, 0.9648, 0.9084], ["O", 0.4716, 0.4613, 0.7704], ["Hf", 0.026, 0.7878, 0.7549], ["Hf", 0.9789, 0.887, 0.8678], ["N", 0.8298, 0.6077, 0.7629], ["O", 0.6383, 0.0857, 0.81], ["O", 0.6326, 0.285, 0.6646], ["Hf", 0.4149, 0.962, 0.8014], ["O", 0.2853, 0.7899, 0.8233], ["N", 0.6505, 0.3674, 0.9545], ["O", 0.3412, 0.345, 0.846], ["O", 0.8063, 0.8801, 0.8393], ["O", 0.1681, 0.842, 0.6662], ["N", 0.3517, 0.1085, 0.8056], ["Hf", 0.039, 0.457, 0.8782], ["O", 0.8523, 0.278, 0.7297], ["O", 0.3337, 0.3444, 0.9085], ["Hf", 0.9034, 0.0435, 0.9276], ["Hf", 0.8684, 0.9396, 0.7059], ["Hf", 0.7431, 0.1436, 0.7635], ["O", 0.462, 0.4381, 0.6683], ["O", 0.0233, 0.977, 0.6699], ["O", 0.2101, 0.4059, 0.7896], ["Si", 0.6759, 0.7382, 0.9227], ["O", 0.5141, 0.6451, 0.9113], ["O", 0.8866, 0.1744, 0.959], ["Hf", 0.1822, 0.2602, 0.8714], ["Hf", 0.1736, 0.144, 0.7373], ["Hf", 0.9957, 0.3305, 0.6989], ["N", 0.2524, 0.8638, 0.7638], ["O", 0.8693, 0.4738, 0.8939], ["O", 0.0781, 0.0736, 0.9001], ["Hf", 0.8609, 0.896, 0.7952], ["O", 0.8719, 0.0739, 0.7845], ["Hf", 0.8612, 0.5684, 0.7007], ["O", 0.1603, 0.8955, 0.855], ["O", 0.8068, 0.1821, 0.6705], ["O", 0.3968, 0.6702, 0.6665], ["O", 0.199, 0.8552, 0.9604], ["O", 0.5434, 0.7732, 0.8591], ["N", 0.3205, 0.1308, 0.6707], ["O", 0.3199, 0.1556, 0.9577], ["O", 0.905, 0.307, 0.7886], ["Si", 0.1736, 0.9797, 0.6791], ["O", 0.0103, 0.8147, 0.907], ["O", 0.5284, 0.9924, 0.9597], ["O", 0.712, 0.9636, 0.7227], ["Hf", 0.3618, 0.8523, 0.9406], ["O", 0.05, 0.6676, 0.7223], ["O", 0.4505, 0.5884, 0.8176], ["O", 0.367, 0.6432, 0.7662], ["O", 0.1551, 0.3634, 0.9586], ["Si", 0.7007, 0.8888, 0.8646], ["Si", 0.6411, 0.1124, 0.8464], ["O", 0.3143, 0.3262, 0.716], ["Hf", 0.6624, 0.6182, 0.7457], ["Si", 0.3738, 0.5263, 0.7869], ["Si", 0.6476, 0.1549, 0.6791], ["Hf", 0.8382, 0.4522, 0.7878], ["O", 0.6618, 0.4254, 0.8127], ["O", 0.0604, 0.6182, 0.7816], ["O", 0.7116, 0.8569, 0.6701], ["O", 0.3919, 0.1841, 0.7419], ["O", 0.1626, 0.1565, 0.7814], ["Hf", 0.0428, 0.2476, 0.8065], ["Si", 0.0069, 0.3407, 0.9429], ["O", 0.894, 0.6933, 0.8494], ["O", 0.1062, 0.4927, 0.9214], ["O", 0.3369, 0.6717, 0.9602], ["O", 0.349, 0.7467, 0.9039], ["Hf", 0.4749, 0.2919, 0.6982], ["O", 0.5179, 0.6458, 0.7153], ["O", 0.6539, 0.4582, 0.7149], ["O", 0.9302, 0.6652, 0.9671], ["O", 0.1316, 0.6487, 0.8645], ["O", 0.171, 0.4902, 0.7186], ["O", 0.6893, 0.2662, 0.8571], ["O", 0.8467, 0.6428, 0.6643], ["O", 0.366, 0.8096, 0.7151], ["Hf", 0.4598, 0.3349, 0.9397], ["O", 0.1743, 0.9709, 0.7162], ["O", 0.2541, 0.4842, 0.8803], ["O", 0.6941, 0.7684, 0.774], ["O", 0.1588, 0.3657, 0.6674], ["O", 0.6086, 0.5176, 0.8697], ["Hf", 0.3138, 0.5285, 0.9271], ["O", 0.5456, 0.9951, 0.666], ["Si", 0.1735, 0.0532, 0.8095], ["Hf", 0.5426, 0.8226, 0.697], ["Hf", 0.215, 0.6637, 0.7479], ["O", 0.0421, 0.3128, 0.8488], ["O", 0.9775, 0.2467, 0.9102], ["Hf", 0.151, 0.966, 0.9307], ["O", 0.4409, 0.4789, 0.9607], ["O", 0.528, 0.0026, 0.7612], ["O", 0.4737, 0.0059, 0.8512], ["O", 0.9336, 0.4215, 0.9606], ["O", 0.0116, 0.9986, 0.9575], ["O", 0.9227, 0.497, 0.8299], ["O", 0.9741, 0.947, 0.7475], ["Hf", 0.456, 0.5533, 0.8606], ["Hf", 0.7501, 0.4748, 0.8562], ["N", 0.7788, 0.8756, 0.8973], ["Hf", 0.4985, 0.2952, 0.7859], ["Hf", 0.3827, 0.9874, 0.7321], ["O", 0.7258, 0.6256, 0.9262], ["N", 0.0868, 0.0964, 0.8359], ["O", 0.5705, 0.1516, 0.7101], ["N", 0.0465, 0.8768, 0.7998]]}, "structure_after_r2scan": {"lattice_angstrom": [[9.567, 5.524, 0.0], [-9.567, 5.524, 0.0], [0.0, 0.0, 44.691]], "sites_fractional": [["Ga", 0.9941, 0.4962, 0.6315], ["Ga", 0.1669, 0.83, 0.6267], ["Ga", 0.0031, 0.9979, 0.6276], ["Ga", 0.1665, 0.3346, 0.6276], ["Ga", 0.34, 0.6659, 0.6274], ["Ga", 0.3366, 0.1645, 0.6296], ["Ga", 0.4981, 0.4936, 0.6286], ["Ga", 0.6732, 0.833, 0.6296], ["Ga", 0.5009, 0.9952, 0.6254], ["Ga", 0.6655, 0.332, 0.6244], ["Ga", 0.8341, 0.6653, 0.6248], ["Ga", 0.8312, 0.1668, 0.6276], ["N", 0.1661, 0.6603, 0.6157], ["N", 0.3355, 0.9973, 0.6129], ["N", 0.1686, 0.1672, 0.6144], ["N", 0.3346, 0.4976, 0.613], ["N", 0.5063, 0.8321, 0.613], ["N", 0.498, 0.3298, 0.6127], ["N", 0.6635, 0.6636, 0.614], ["N", 0.8376, 0.0023, 0.6147], ["N", 0.6669, 0.1643, 0.6121], ["N", 0.8344, 0.4967, 0.6125], ["N", 0.0014, 0.8333, 0.612], ["N", 0.9972, 0.333, 0.6144], ["Ga", 0.1661, 0.665, 0.5707], ["Ga", 0.3338, 0.0003, 0.5696], ["Ga", 0.1674, 0.1671, 0.5704], ["Ga", 0.3338, 0.4996, 0.5698], ["Ga", 0.5011, 0.833, 0.5696], ["Ga", 0.4988, 0.3328, 0.5695], ["Ga", 0.6651, 0.6661, 0.5701], ["Ga", 0.8339, 0.0004, 0.5702], ["Ga", 0.6669, 0.1662, 0.5689], ["Ga", 0.8345, 0.4995, 0.5693], ["Ga", 0.0005, 0.834, 0.5691], ["Ga", 0.9996, 0.3339, 0.5704], ["N", 0.0, 0.5, 0.5554], ["N", 0.1667, 0.8333, 0.5554], ["N", 0.0, 0.0, 0.5554], ["N", 0.1667, 0.3333, 0.5554], ["N", 0.3333, 0.6667, 0.5554], ["N", 0.3333, 0.1667, 0.5554], ["N", 0.5, 0.5, 0.5554], ["N", 0.6667, 0.8333, 0.5554], ["N", 0.5, 0.0, 0.5554], ["N", 0.6667, 0.3333, 0.5554], ["N", 0.8333, 0.6667, 0.5554], ["N", 0.8333, 0.1667, 0.5554], ["Ga", 0.0, 0.5, 0.5116], ["Ga", 0.1667, 0.8333, 0.5116], ["Ga", 0.0, 0.0, 0.5116], ["Ga", 0.1667, 0.3333, 0.5116], ["Ga", 0.3333, 0.6667, 0.5116], ["Ga", 0.3333, 0.1667, 0.5116], ["Ga", 0.5, 0.5, 0.5116], ["Ga", 0.6667, 0.8333, 0.5116], ["Ga", 0.5, 0.0, 0.5116], ["Ga", 0.6667, 0.3333, 0.5116], ["Ga", 0.8333, 0.6667, 0.5116], ["Ga", 0.8333, 0.1667, 0.5116], ["N", 0.1667, 0.6667, 0.4973], ["N", 0.3333, 1.0, 0.4973], ["N", 0.1667, 0.1667, 0.4973], ["N", 0.3333, 0.5, 0.4973], ["N", 0.5, 0.8333, 0.4973], ["N", 0.5, 0.3333, 0.4973], ["N", 0.6667, 0.6667, 0.4973], ["N", 0.8333, 1.0, 0.4973], ["N", 0.6667, 0.1667, 0.4973], ["N", 0.8333, 0.5, 0.4973], ["N", 0.0, 0.8333, 0.4973], ["N", 1.0, 0.3333, 0.4973], ["Ga", 0.1667, 0.6667, 0.4535], ["Ga", 0.3333, 1.0, 0.4535], ["Ga", 0.1667, 0.1667, 0.4535], ["Ga", 0.3333, 0.5, 0.4535], ["Ga", 0.5, 0.8333, 0.4535], ["Ga", 0.5, 0.3333, 0.4535], ["Ga", 0.6667, 0.6667, 0.4535], ["Ga", 0.8333, 1.0, 0.4535], ["Ga", 0.6667, 0.1667, 0.4535], ["Ga", 0.8333, 0.5, 0.4535], ["Ga", 0.0, 0.8333, 0.4535], ["Ga", 1.0, 0.3333, 0.4535], ["N", 0.0, 0.5, 0.4391], ["N", 0.1667, 0.8333, 0.4391], ["N", 0.0, 0.0, 0.4391], ["N", 0.1667, 0.3333, 0.4391], ["N", 0.3333, 0.6667, 0.4391], ["N", 0.3333, 0.1667, 0.4391], ["N", 0.5, 0.5, 0.4391], ["N", 0.6667, 0.8333, 0.4391], ["N", 0.5, 0.0, 0.4391], ["N", 0.6667, 0.3333, 0.4391], ["N", 0.8333, 0.6667, 0.4391], ["N", 0.8333, 0.1667, 0.4391], ["Ga", 0.0, 0.5, 0.3954], ["Ga", 0.1667, 0.8333, 0.3954], ["Ga", 0.0, 0.0, 0.3954], ["Ga", 0.1667, 0.3333, 0.3954], ["Ga", 0.3333, 0.6667, 0.3954], ["Ga", 0.3333, 0.1667, 0.3954], ["Ga", 0.5, 0.5, 0.3954], ["Ga", 0.6667, 0.8333, 0.3954], ["Ga", 0.5, 0.0, 0.3954], ["Ga", 0.6667, 0.3333, 0.3954], ["Ga", 0.8333, 0.6667, 0.3954], ["Ga", 0.8333, 0.1667, 0.3954], ["N", 0.1667, 0.6667, 0.381], ["N", 0.3333, 1.0, 0.381], ["N", 0.1667, 0.1667, 0.381], ["N", 0.3333, 0.5, 0.381], ["N", 0.5, 0.8333, 0.381], ["N", 0.5, 0.3333, 0.381], ["N", 0.6667, 0.6667, 0.381], ["N", 0.8333, 1.0, 0.381], ["N", 0.6667, 0.1667, 0.381], ["N", 0.8333, 0.5, 0.381], ["N", 0.0, 0.8333, 0.381], ["N", 1.0, 0.3333, 0.381], ["H", 0.3333, 1.0, 0.3582], ["H", 0.1667, 0.1667, 0.3582], ["H", 0.3333, 0.5, 0.3582], ["H", 0.5, 0.8333, 0.3582], ["H", 0.6667, 0.6667, 0.3582], ["H", 0.6667, 0.1667, 0.3582], ["H", 0.8333, 0.5, 0.3582], ["H", 0.0, 0.8333, 0.3582], ["H", 1.0, 0.3333, 0.3582], ["Ga", 0.9889, 0.4975, 0.0004], ["Ga", 0.1607, 0.8319, 0.0014], ["Ga", 0.9996, 0.0035, 0.0003], ["Ga", 0.1663, 0.34, 0.0004], ["Ga", 0.3322, 0.6682, 0.002], ["Ga", 0.3305, 0.1646, 0.0002], ["Ga", 0.4951, 0.5011, 0.0013], ["Ga", 0.6692, 0.8349, 0.9963], ["Ga", 0.5069, 0.0054, 0.0006], ["Ga", 0.664, 0.3391, 0.9963], ["Ga", 0.8408, 0.6686, 0.0017], ["Ga", 0.8361, 0.1715, 1.0], ["N", 0.1609, 0.6645, 0.014], ["N", 0.335, 0.0007, 0.0145], ["N", 0.166, 0.1713, 0.0135], ["N", 0.331, 0.5029, 0.0158], ["N", 0.5047, 0.8345, 0.014], ["N", 0.4956, 0.3331, 0.0141], ["N", 0.6685, 0.6687, 0.0121], ["N", 0.8308, 0.0003, 0.0132], ["N", 0.6707, 0.1749, 0.0131], ["N", 0.8263, 0.496, 0.0162], ["N", 0.0021, 0.8421, 0.0159], ["N", 0.0001, 0.3359, 0.0154], ["Ga", 0.1651, 0.6658, 0.058], ["Ga", 0.3341, 0.0006, 0.058], ["Ga", 0.1668, 0.1675, 0.0577], ["Ga", 0.3326, 0.4999, 0.0588], ["Ga", 0.5017, 0.8339, 0.0577], ["Ga", 0.5003, 0.333, 0.0576], ["Ga", 0.6671, 0.6676, 0.0572], ["Ga", 0.8324, 0.9996, 0.0574], ["Ga", 0.6679, 0.1692, 0.0572], ["Ga", 0.8318, 0.4983, 0.0585], ["Ga", 0.0005, 0.8348, 0.0588], ["Ga", 0.0, 0.3337, 0.0583], ["N", 0.0, 0.5, 0.0724], ["N", 0.1667, 0.8333, 0.0724], ["N", 0.0, 0.0, 0.0724], ["N", 0.1667, 0.3333, 0.0724], ["N", 0.3333, 0.6667, 0.0724], ["N", 0.3333, 0.1667, 0.0724], ["N", 0.5, 0.5, 0.0724], ["N", 0.6667, 0.8333, 0.0724], ["N", 0.5, 0.0, 0.0724], ["N", 0.6667, 0.3333, 0.0724], ["N", 0.8333, 0.6667, 0.0724], ["N", 0.8333, 0.1667, 0.0724], ["Ga", 0.0, 0.5, 0.1162], ["Ga", 0.1667, 0.8333, 0.1162], ["Ga", 0.0, 0.0, 0.1162], ["Ga", 0.1667, 0.3333, 0.1162], ["Ga", 0.3333, 0.6667, 0.1162], ["Ga", 0.3333, 0.1667, 0.1162], ["Ga", 0.5, 0.5, 0.1162], ["Ga", 0.6667, 0.8333, 0.1162], ["Ga", 0.5, 0.0, 0.1162], ["Ga", 0.6667, 0.3333, 0.1162], ["Ga", 0.8333, 0.6667, 0.1162], ["Ga", 0.8333, 0.1667, 0.1162], ["N", 0.1667, 0.6667, 0.1306], ["N", 0.3333, 1.0, 0.1306], ["N", 0.1667, 0.1667, 0.1306], ["N", 0.3333, 0.5, 0.1306], ["N", 0.5, 0.8333, 0.1306], ["N", 0.5, 0.3333, 0.1306], ["N", 0.6667, 0.6667, 0.1306], ["N", 0.8333, 1.0, 0.1306], ["N", 0.6667, 0.1667, 0.1306], ["N", 0.8333, 0.5, 0.1306], ["N", 0.0, 0.8333, 0.1306], ["N", 1.0, 0.3333, 0.1306], ["Ga", 0.1667, 0.6667, 0.1743], ["Ga", 0.3333, 1.0, 0.1743], ["Ga", 0.1667, 0.1667, 0.1743], ["Ga", 0.3333, 0.5, 0.1743], ["Ga", 0.5, 0.8333, 0.1743], ["Ga", 0.5, 0.3333, 0.1743], ["Ga", 0.6667, 0.6667, 0.1743], ["Ga", 0.8333, 1.0, 0.1743], ["Ga", 0.6667, 0.1667, 0.1743], ["Ga", 0.8333, 0.5, 0.1743], ["Ga", 0.0, 0.8333, 0.1743], ["Ga", 1.0, 0.3333, 0.1743], ["N", 0.0, 0.5, 0.1887], ["N", 0.1667, 0.8333, 0.1887], ["N", 0.0, 0.0, 0.1887], ["N", 0.1667, 0.3333, 0.1887], ["N", 0.3333, 0.6667, 0.1887], ["N", 0.3333, 0.1667, 0.1887], ["N", 0.5, 0.5, 0.1887], ["N", 0.6667, 0.8333, 0.1887], ["N", 0.5, 0.0, 0.1887], ["N", 0.6667, 0.3333, 0.1887], ["N", 0.8333, 0.6667, 0.1887], ["N", 0.8333, 0.1667, 0.1887], ["Ga", 0.0, 0.5, 0.2325], ["Ga", 0.1667, 0.8333, 0.2325], ["Ga", 0.0, 0.0, 0.2325], ["Ga", 0.1667, 0.3333, 0.2325], ["Ga", 0.3333, 0.6667, 0.2325], ["Ga", 0.3333, 0.1667, 0.2325], ["Ga", 0.5, 0.5, 0.2325], ["Ga", 0.6667, 0.8333, 0.2325], ["Ga", 0.5, 0.0, 0.2325], ["Ga", 0.6667, 0.3333, 0.2325], ["Ga", 0.8333, 0.6667, 0.2325], ["Ga", 0.8333, 0.1667, 0.2325], ["N", 0.1667, 0.6667, 0.2468], ["N", 0.3333, 1.0, 0.2468], ["N", 0.1667, 0.1667, 0.2468], ["N", 0.3333, 0.5, 0.2468], ["N", 0.5, 0.8333, 0.2468], ["N", 0.5, 0.3333, 0.2468], ["N", 0.6667, 0.6667, 0.2468], ["N", 0.8333, 1.0, 0.2468], ["N", 0.6667, 0.1667, 0.2468], ["N", 0.8333, 0.5, 0.2468], ["N", 0.0, 0.8333, 0.2468], ["N", 1.0, 0.3333, 0.2468], ["H", 0.3333, 1.0, 0.2696], ["H", 0.1667, 0.1667, 0.2696], ["H", 0.3333, 0.5, 0.2696], ["H", 0.5, 0.8333, 0.2696], ["H", 0.6667, 0.6667, 0.2696], ["H", 0.6667, 0.1667, 0.2696], ["H", 0.8333, 0.5, 0.2696], ["H", 0.0, 0.8333, 0.2696], ["H", 1.0, 0.3333, 0.2696], ["O", 0.7272, 0.0569, 0.8633], ["O", 0.7059, 0.8477, 0.9535], ["O", 0.8345, 0.749, 0.7176], ["Hf", 0.0668, 0.7215, 0.8257], ["Hf", 0.8271, 0.5341, 0.9368], ["Hf", 0.3055, 0.8535, 0.8714], ["O", 0.663, 0.2979, 0.769], ["O", 0.021, 0.1633, 0.7132], ["Hf", 0.3358, 0.5009, 0.694], ["O", 0.9553, 0.4753, 0.6736], ["O", 0.3138, 0.9738, 0.9089], ["O", 0.4714, 0.4714, 0.7715], ["Hf", 0.0195, 0.7947, 0.7554], ["Hf", 0.9785, 0.8969, 0.8675], ["N", 0.8258, 0.6345, 0.7709], ["O", 0.6383, 0.1041, 0.8107], ["O", 0.6373, 0.2942, 0.6655], ["Hf", 0.4136, 0.9721, 0.8023], ["O", 0.282, 0.8001, 0.8239], ["N", 0.6487, 0.3766, 0.9553], ["O", 0.3403, 0.3534, 0.8478], ["O", 0.8042, 0.8875, 0.839], ["O", 0.1639, 0.8472, 0.6671], ["N", 0.3506, 0.118, 0.8063], ["Hf", 0.0362, 0.4678, 0.8779], ["O", 0.8555, 0.2886, 0.7303], ["O", 0.3243, 0.353, 0.9095], ["Hf", 0.9032, 0.0512, 0.9277], ["Hf", 0.8701, 0.9478, 0.7068], ["Hf", 0.7421, 0.1563, 0.7648], ["O", 0.4647, 0.4457, 0.669], ["O", 0.0239, 0.9856, 0.6702], ["O", 0.2092, 0.414, 0.7913], ["Si", 0.6743, 0.7465, 0.923], ["O", 0.5119, 0.6525, 0.9123], ["O", 0.8865, 0.1802, 0.9594], ["Hf", 0.178, 0.2695, 0.8721], ["Hf", 0.1747, 0.1527, 0.7381], ["Hf", 0.9971, 0.3376, 0.6995], ["N", 0.2508, 0.8706, 0.7638], ["O", 0.8678, 0.4837, 0.8946], ["O", 0.0755, 0.0821, 0.9008], ["Hf", 0.8545, 0.8993, 0.7943], ["O", 0.8657, 0.0803, 0.7859], ["Hf", 0.8587, 0.5726, 0.6991], ["O", 0.1588, 0.9048, 0.856], ["O", 0.8087, 0.1882, 0.6708], ["O", 0.3971, 0.6768, 0.6668], ["O", 0.1986, 0.8649, 0.9607], ["O", 0.5422, 0.7809, 0.8598], ["N", 0.3236, 0.1371, 0.6717], ["O", 0.3226, 0.1669, 0.9577], ["O", 0.9038, 0.3183, 0.7894], ["Si", 0.1735, 0.9877, 0.6797], ["O", 0.0082, 0.824, 0.9074], ["O", 0.5278, 0.9992, 0.9601], ["O", 0.7128, 0.9711, 0.7221], ["Hf", 0.3609, 0.8613, 0.9407], ["O", 0.036, 0.6631, 0.7242], ["O", 0.4513, 0.5961, 0.8185], ["O", 0.3621, 0.6507, 0.7676], ["O", 0.1531, 0.3737, 0.9592], ["Si", 0.7001, 0.897, 0.8645], ["Si", 0.6404, 0.1232, 0.8473], ["O", 0.3167, 0.3351, 0.7168], ["Hf", 0.6631, 0.6292, 0.7476], ["Si", 0.372, 0.5349, 0.7879], ["Si", 0.6502, 0.1622, 0.6798], ["Hf", 0.8368, 0.4644, 0.7896], ["O", 0.6558, 0.4269, 0.8147], ["O", 0.0564, 0.6256, 0.7824], ["O", 0.7118, 0.8603, 0.6706], ["O", 0.3922, 0.1915, 0.7423], ["O", 0.1627, 0.1672, 0.7818], ["Hf", 0.0388, 0.2549, 0.8072], ["Si", 0.0046, 0.3481, 0.9429], ["O", 0.8911, 0.7013, 0.8504], ["O", 0.102, 0.5005, 0.9216], ["O", 0.3346, 0.6804, 0.9607], ["O", 0.3462, 0.7539, 0.9044], ["Hf", 0.4781, 0.3014, 0.6993], ["O", 0.517, 0.6528, 0.7161], ["O", 0.6585, 0.4675, 0.7167], ["O", 0.9319, 0.6705, 0.9676], ["O", 0.1297, 0.66, 0.8653], ["O", 0.1721, 0.4967, 0.719], ["O", 0.6882, 0.2746, 0.8597], ["O", 0.8363, 0.6511, 0.6643], ["O", 0.3664, 0.8157, 0.716], ["Hf", 0.4598, 0.3439, 0.9386], ["O", 0.1708, 0.9787, 0.7168], ["O", 0.2519, 0.4953, 0.8803], ["O", 0.6843, 0.7856, 0.772], ["O", 0.1602, 0.3725, 0.6677], ["O", 0.6033, 0.5198, 0.8724], ["Hf", 0.3096, 0.5375, 0.9272], ["O", 0.5461, 0.0028, 0.6667], ["Si", 0.1723, 0.064, 0.8101], ["Hf", 0.5425, 0.8286, 0.6975], ["Hf", 0.2111, 0.6707, 0.7487], ["O", 0.0391, 0.3219, 0.849], ["O", 0.9758, 0.2543, 0.9105], ["Hf", 0.1497, 0.9739, 0.9305], ["O", 0.4389, 0.4822, 0.9612], ["O", 0.5271, 0.0148, 0.7621], ["O", 0.4733, 0.0144, 0.8519], ["O", 0.9296, 0.4258, 0.961], ["O", 0.0103, 0.0051, 0.958], ["O", 0.9207, 0.5048, 0.8314], ["O", 0.9729, 0.9598, 0.7488], ["Hf", 0.4535, 0.5603, 0.8616], ["Hf", 0.747, 0.4833, 0.8574], ["N", 0.7754, 0.8829, 0.8977], ["Hf", 0.497, 0.3037, 0.7866], ["Hf", 0.382, 0.9935, 0.7324], ["O", 0.7257, 0.6355, 0.9274], ["N", 0.0865, 0.1065, 0.8369], ["O", 0.5749, 0.16, 0.711], ["N", 0.0483, 0.8891, 0.8005]]}, "definitions": "The barrier for holes is the channel's valence edge less the insulator's, and that for electrons is the insulator's conduction edge less the channel's. By our own rule, the glass's valence edge passes over one filled level for every 20 anions, which in oxides usually puts it 0.2 to 0.7 eV under the highest, and with nitrogen can put it further. Its conduction edge passes over up to as many empty levels that are spread over fewer than ten atoms.", "run_times": ["r²SCAN and HSE06 on the channel's crystal (4 atoms): 11 s on 16 vCPUs (Intel Xeon).", "melt, quench and vibrations of the glass with PET-MAD, 6 runs (102 atoms): 1,653 to 2,771 s each on 4 vCPUs (AMD EPYC).", "r²SCAN relaxation of the glass in the DFT code, 6 runs (102 atoms): 158 to 763 s each on 16 vCPUs (AMD EPYC, Intel Xeon).", "levels of the glass in the DFT code, once with HSE06 and twice with dielectric-dependent PBE0, 6 runs (102 atoms): 410 to 1,127 s each on 16 vCPUs (AMD EPYC, Intel Xeon).", "melt and quench of the insulator on the channel with PET-MAD, 10 runs (287 atoms): 682 to 1,958 s each on 16 vCPUs (AMD EPYC, Intel Xeon).", "r²SCAN relaxation of the stack in the DFT code, 10 runs (377 atoms): 469 to 1,076 s each on 16 vCPUs (AMD EPYC, Intel Xeon)."]}